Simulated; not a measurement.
{"formula": "Au2ZnGa2", "space_group": "P-3m1", "property": "electric field gradients and quadrupole couplings", "method": {"name": "r²SCAN", "program": "dft", "known_error": "These runs use's own PAW data, which differ from the ground state's."}, "notes": ["The gradients are for atoms at rest. Vzz is the tensor's principal value of largest size. A coupling is the size of eQVzz/h, for the isotope's tabulated quadrupole moment Q (Stone, IAEA, INDC(NDS)-0833, 2021).", "Spin–orbit coupling is left out, which can move the gradients at and beside Au. In our tests it moved some heavy elements' by next to nothing, and Bi's in Bi₂Se₃ by over half."], "caution": "Some of these results are doubtful; see the notes after them.", "structure": {"cell": {"a": 4.413, "c": 5.285}, "sites": [["Au", "2d", "1/3", "2/3", 0.1805], ["Zn", "1a", 0, 0, 0], ["Ga", "2d", "1/3", "2/3", 0.6621]], "relaxed_in": "r²SCAN", "starting_structure": "a calculated one from the Alexandria database"}, "values": {"sites": {"Au": {"Vzz_1e21_V_per_m2": 4.32, "asymmetry": 0.0, "Vzz_axis": "along c (towards a neighbouring Ga)", "isotope": "197Au", "quadrupole_coupling_size_MHz": 57.2, "highest_NQR_line_MHz": 28.6}, "Zn": {"Vzz_1e21_V_per_m2": 6.19, "asymmetry": 0.0, "isotope": "67Zn", "quadrupole_coupling_size_MHz": 18.3, "highest_NQR_line_MHz": 5.48}, "Ga": {"Vzz_1e21_V_per_m2": -4.55, "asymmetry": 0.0, "isotope": "69Ga", "quadrupole_coupling_size_MHz": 18.8, "highest_NQR_line_MHz": 9.4}}}, "ground_state": {"method": "r²SCAN", "program": "dft", "energy_above_hull_meV_per_atom": 61, "magnetic_order": "none"}, "notes_on_the_results": {"notes": ["At Au, a coarser mesh of k-points changes the gradient by 6%.", "By Löwdin's projections in the DFT code, Au's d orbitals hold 9.62 electrons, and dxy + dx²−y² − (dxz + dyz)/2 − dz² is +0.05, with z along the axis of Vzz. These counts move charge from anions to cations, so they compare only between sites with like neighbours, and to about 0.03 electron. A positive imbalance makes Vzz more positive, but uneven p orbitals, which aren't counted, often outweigh it.", "The gradient at Au is less sure than the known error says. Those of linear gold(I) were 11 to 38% too small, and those of square-planar gold(III) up to 1.9 mm/s off, most of all where the measured one is near zero.", "At Zn and Ga, a coarser mesh of k-points may change the gradient by up to a quarter, or by 0.04 × 10²¹ V/m² where it is small."]}, "run_times": {"this_property": ["r²SCAN single point with electric field gradients (5 atoms, 5,808 k-points): 98 s on 4 vCPUs (Intel Xeon).", "r²SCAN single point with electric field gradients on a coarser k-mesh as a check (5 atoms, 2,304 k-points): 15 s on 4 vCPUs (Intel Xeon).", "r²SCAN single point (5 atoms, 1,152 k-points): 16 s on 4 vCPUs (AMD EPYC).", "Together these used 8.6 vCPU-minutes."]}}